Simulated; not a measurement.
{"material": "Pm-3m ScPd₃(111) on Fm-3m Ir(111)", "family": "joints between two conductors", "design": {"substrate": "Ir", "film": "ScPd3", "fit": 1}, "method": "One abrupt interface between two stoichiometric slabs in vacuum, at 0 K, with the film strained to the substrate. Indices are on the axes of each space group's standard setting. Each crystal was relaxed beforehand in r²SCAN+rVV10 in VASP. The learned potential PET-MAD ranked its faces and endings, and with D3 chose the arrangement, and but for magnetic metals and some other magnets set the film's thinning and inner displacements and each slab's far face, which DFT holds as they are. r²SCAN+rVV10 in our DFT code (PAW, 480 eV, dipole correction) relaxed up to 6 Å on each side of the interface, and the same atoms of each slab alone, for up to three pairs of endings. The values are those of the pair with the highest work of separation less the cost of its two cuts, which is the potential's less what the bare slabs gain in DFT.", "check_against_measurements": {"summary": "The works were compared with published values for 30 pairs. The 6 pairs of solid elements, whose values rest on estimated surface energies, were 0.27 J/m² off (root mean square), but the 24 of a metal on a carbide, nitride or boride, mostly measured as liquid drops and then raised by 28% (the median by which the solid metals' calculated surface energies exceed their liquids' measured surface tensions), were 1.3 J/m² too high on average, and their differences hardly beat predicting none (1.15 against 1.26 J/m²). The work functions of 41 faces, nearly all of elements, were 0.31 eV off, and 0.11 eV too low on average. Works between other compounds, and the distance, are unchecked. About a fifth of the library was added after this comparison: most of its magnets, ordered alloys and semimetals, every crystal of over 24 atoms, and those with Pr, Nd or a noble gas.", "properties": {"work of separation": {"bar": "missed, with an error in a change of 1.18 J/m², against a bar of 0.45 and 1.44 for predicting no change", "least_change_taken_as_resolved": "1.45 J/m²"}, "contact potential": {"bar": "missed, with an error in a change of 0.41 eV, against a bar of 0.30 and 0.82 for predicting no change", "least_change_taken_as_resolved": "0.45 eV"}}}, "warnings": ["Nothing tests how far the two crystals would react in time, or whether this interface could be grown. Other faces, endings or oxygen contents can give very different values."], "substrate": {"formula": "Ir", "space_group": "Fm-3m", "lattice_lengths_A": [3.833, 3.833, 3.833], "face": "(111)", "cells_in_the_ending": 1, "outer_planes_before_relaxing": "Ir, Ir at 2.2 Å", "bare_work_function_eV": 5.63}, "film": {"formula": "ScPd3", "space_group": "Pm-3m", "lattice_lengths_A": [3.966, 3.966, 3.966], "face": "(111)", "cells_in_the_ending": 1, "outer_planes_before_relaxing": "ScPd₃, ScPd₃ at 2.3 Å", "on_the_relaxed_bare_face": "each element's outermost atom lies at a depth of 0.0 Å for Pd and 0.1 Å for Sc", "note": "The lattice lengths are the unstrained crystal's, and the bare levels the strained film's.", "bare_work_function_eV": 4.57}, "fit": "1 cell of ScPd₃(111) on 4 of Ir(111), with [1-10] along [10-1], in 25.4 Å² and 48 atoms; the film is strained by −3.4% and −3.4% in the plane and +2.6% along its normal", "values": {"work_of_separation_J_per_m2": 4.6, "shortest_distance_across_A": 2.76, "contact_potential_eV": -1.06}, "standard_errors": {}, "definitions": {"work_of_separation_J_per_m2": "The energy to part the interface into two relaxed slabs, with the film still strained.", "shortest_distance_across_A": "The shortest distance between an atom of the substrate and one of the film.", "contact_potential_eV": "The film's work function less the substrate's, on the bare faces that join."}, "search": ["the learned potential PET-MAD, with D3's dispersion, relaxed 32 placings, and has a work of separation of 4.67 J/m² for this one", "ScPd₃ ends, before relaxing and in one cell of its face, in ScPd₃, ScPd₃ at 2.3 Å"], "other_endings": [], "bonding": "shortest distance across 2.76 Å (Pd–Ir, the film's atom first); contacts within 1.17 times their covalent radii and 0.7 Å of both atoms' shortest: Pd–Ir 35.4 per nm² at 2.76–2.78 Å, Sc–Ir 11.8 per nm² at 2.85 Å", "structure": {"cell_A": [[5.42, 0.0, 0.0], [-2.71, 4.694, 0.0], [0.0, 0.0, 38.4]], "symbols": "Ir Ir Ir Ir Ir Ir Ir Ir Ir Ir Ir Ir Ir Ir Ir Ir Ir Ir Ir Ir Ir Ir Ir Ir Sc Pd Pd Pd Sc Pd Pd Pd Sc Pd Pd Pd Sc Pd Pd Pd Sc Pd Pd Pd Sc Pd Pd Pd", "substrate_atoms": 24, "positions_from_the_learned_potential_A": [[1.36, 0.78, 6.73], [0.0, 1.56, 8.89], [0.0, 0.0, 11.09], [1.35, 0.79, 13.32], [-0.0, 1.57, 15.55], [-2.7, 4.69, 17.73], [0.0, 3.13, 6.73], [-1.35, 3.91, 8.89], [-1.36, 2.35, 11.09], [0.0, 3.13, 13.33], [-1.36, 3.91, 15.48], [-1.36, 2.36, 17.73], [4.07, 0.78, 6.73], [2.71, 1.56, 8.89], [2.71, -0.0, 11.09], [4.06, 0.78, 13.34], [2.71, 1.57, 15.55], [-0.01, 4.69, 17.73], [2.71, 3.13, 6.73], [1.36, 3.91, 8.89], [1.36, 2.35, 11.09], [2.71, 3.13, 13.32], [1.35, 3.92, 15.55], [1.35, 2.35, 17.73], [1.35, 2.35, 31.67], [-0.01, 4.69, 31.67], [-2.7, 4.69, 31.67], [-1.36, 2.36, 31.67], [-1.36, 3.91, 29.37], [-0.0, 1.57, 29.36], [2.71, 1.57, 29.36], [1.35, 3.92, 29.36], [4.06, 0.78, 27.03], [2.71, 3.13, 27.03], [-0.0, 3.13, 27.03], [1.35, 0.78, 27.03], [1.35, 2.35, 24.69], [2.71, 0.0, 24.69], [-0.0, 0.0, 24.69], [-1.36, 2.35, 24.69], [-1.35, 3.92, 22.36], [0.0, 1.57, 22.36], [2.71, 1.57, 22.36], [1.35, 3.91, 22.36], [4.07, 0.78, 20.07], [2.71, 3.13, 20.03], [0.01, 3.13, 20.02], [1.35, 0.79, 20.03]], "relaxed_positions_A": [[1.36, 0.78, 6.73], [0.0, 1.56, 8.89], [0.0, 0.0, 11.09], [1.35, 0.79, 13.31], [-0.01, 1.57, 15.54], [-2.72, 4.7, 17.72], [0.0, 3.13, 6.73], [-1.35, 3.91, 8.89], [-1.36, 2.35, 11.09], [-0.0, 3.13, 13.31], [-1.36, 3.92, 15.48], [-1.37, 2.36, 17.72], [4.07, 0.78, 6.73], [2.71, 1.56, 8.89], [2.71, 0.0, 11.09], [4.06, 0.78, 13.32], [2.7, 1.57, 15.54], [-0.02, 4.7, 17.72], [2.71, 3.13, 6.73], [1.36, 3.91, 8.89], [1.36, 2.35, 11.09], [2.71, 3.13, 13.31], [1.35, 3.92, 15.54], [1.34, 2.36, 17.7], [1.35, 2.36, 31.68], [-0.02, 4.69, 31.68], [-2.71, 4.7, 31.68], [-1.37, 2.36, 31.68], [-1.36, 3.92, 29.38], [-0.01, 1.57, 29.37], [2.7, 1.57, 29.37], [1.35, 3.92, 29.37], [4.06, 0.79, 27.04], [2.7, 3.13, 27.04], [-0.01, 3.13, 27.04], [1.35, 0.79, 27.04], [1.35, 2.35, 24.69], [2.7, 0.01, 24.69], [-0.01, 0.01, 24.69], [-1.36, 2.35, 24.69], [-1.37, 3.92, 22.38], [-0.0, 1.57, 22.35], [2.7, 1.57, 22.35], [1.35, 3.91, 22.35], [4.05, 0.79, 20.1], [2.69, 3.14, 20.0], [-0.01, 3.14, 20.0], [1.34, 0.8, 20.0]], "largest_force_eV_per_A": 0.011}, "run_times": ["structure search with the learned potential PET-MAD and D3 (48 atoms): 75 s on 16 vCPUs (Intel Xeon).", "r²SCAN+rVV10 relaxation of a slab in our DFT code, 3 runs (24 to 48 atoms): 20 to 186 s each on 16 vCPUs (AMD EPYC, Intel Xeon).", "r²SCAN+rVV10 single point of a slab in our DFT code, 3 runs (24 to 48 atoms): 37 to 170 s each on 16 vCPUs (AMD EPYC, Intel Xeon)."]}